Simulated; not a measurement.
{"formula": "Sr2ThHfP4", "space_group": "P2/m", "property": "orbital make-up of the electronic states", "method": {"name": "r²SCAN+rVV10, with Löwdin's projections of the states", "program": "our DFT code", "known_error": "In our tests on 61 crystals, our DFT code and VASP agreed within 0.05 eV on a centre and 1 point on a share nine times in ten, but another choice of orbitals often changes a share by 10 to 60% of itself, and typically moves a centre by 0.1 eV, or by 0.3 for an early metal's d and 0.7 for a metal's p."}, "notes": ["Our DFT code projects the states on free atoms' orbitals, made orthogonal by Löwdin's method, and our own script averages over energy, so counts and shares are approximate.", "A shell's centre is the mean energy of the middle 80% of its filled states, over all its element's atoms, and its marks are the means around their 10% and 90% points. Its count includes its share of the bonds, so a formally empty shell has one too.", "Energies are from the Fermi level, and states are counted down to −12 eV, or −17 for Th 6d, Hf 5d and P 3p. A shell may have gaps between its marks, so its centre is a mean and needn't be a level. Weight in a distant band can pull a mark far out, and the centre too.", "Densities of states are of both spins, and are converged to about 5%, except beside narrow peaks and in dips. Those at the Fermi level are averaged over about 0.1 eV, so beside a steep edge they take in its tail.", "The rest of the states lies in shells that aren't named, such as most elements' outer s, or in no orbital, as between the atoms. Most metals' empty p shells aren't projected on, so their neighbours' counts and shares take in part of that weight.", "The empty d shell of Sr is projected on for the shares, and not for the counts.", "The d shells of Sr and Th are wide enough to take in part of the neighbours' states, so their weight in the filled states and at the Fermi level can be too high.", "The f shell of Th is empty in the free atom, so its count is mixed in from other states, and its weight in the filled states and at the Fermi level depends much on the projection.", "These states are calculated without spin–orbit coupling, which would split Hf 5d, Th 5f and Th 6d."], "caution": "The crystal's structure or ground state is in some doubt; see the notes after the results.", "values": {"filled_shells": {"Th 6d": {"electrons_per_atom": 2.5, "centre_eV": null, "lower_mark_eV": null, "upper_mark_eV": -1.3}, "Th 5f": {"electrons_per_atom": 0.6, "centre_eV": -1.38, "lower_mark_eV": -4.9, "upper_mark_eV": -0.6}, "Hf 5d": {"electrons_per_atom": 2.6, "centre_eV": null, "lower_mark_eV": null, "upper_mark_eV": -1.4}, "P 3p": {"electrons_per_atom": 4.2, "centre_eV": -2.02, "lower_mark_eV": -3.5, "upper_mark_eV": -0.8}}, "states_at_the_fermi_level_per_eV_per_atom": 0.008, "mean_states_per_eV_per_atom_in_ranges_from_the_fermi_level": {"−1.5 to 0 eV": 0.57, "−0.3 to 0 eV": 0.028, "0 to 0.3 eV": 0.024, "0 to 1.5 eV": 0.22}, "shares_at_the_fermi_level_percent": {"P 3p": 51, "Sr 4d": 15, "Hf 5d": 11, "Th 5f": 10, "Th 6d": 9, "the rest": 3}, "states_at_the_fermi_level_per_eV_per_atom_of_its_element": {"Sr 4d": 0.005, "Th 6d": 0.006, "Th 5f": 0.007, "Hf 5d": 0.007, "P 3p": 0.008}}, "structure": {"cell": {"a": 7.063, "b": 4.088, "c": 7.32, "beta": 108.67}, "sites": [["Sr", "1a", 0, 0, 0], ["Sr", "1e", 0.5, 0.5, 0], ["Th", "1f", 0, 0.5, 0.5], ["Hf", "1g", 0.5, 0, 0.5], ["P", "2m", 0.2579, 0, 0.72], ["P", "2n", 0.278, 0.5, 0.2875]], "relaxed_in": "r²SCAN+rVV10", "starting_structure": "a calculated one from the Alexandria database"}, "ground_state": {"method": "r²SCAN+rVV10", "program": "our DFT code", "energy_above_hull_meV_per_atom": 43, "magnetic_order": "none"}, "notes_on_the_results": {"notes": ["Part of Th 6d lies far down, among the s bands, which pull its lower mark down to −9.5 eV, and can pull its centre too, which comes out at −3.30 eV, so neither is given as a value.", "Part of Hf 5d lies far down, among the s bands, which pull its lower mark down to −8.3 eV, and can pull its centre too, which comes out at −2.84 eV, so neither is given as a value.", "Within 1.5 eV of the Fermi level the density of states, per eV and atom and averaged over about 0.1 eV, is highest (1.07) at −0.80 eV. Within 1.5 eV of the Fermi level it is lowest (0.005) at +0.05 eV.", "The remaining notes are on the crystal's structure and ground state.", "The ground state's bands, in r²SCAN+rVV10, touch or overlap only slightly, and that functional can close a real gap."]}, "run_times": {"this_property": ["Our DFT code, r²SCAN+rVV10 single point with density of states, 2 runs (8 atoms, 270 k-points, 1,600-point k-mesh for the density of states): 38 to 68 s each on 16 vCPUs (Intel Xeon).", "Of these, the runs added for the analysis of the shells (methods run: r²SCAN+rVV10) used 10 vCPU-minutes.", "Of these, the runs added for the analysis of the Fermi level (methods run: r²SCAN+rVV10) used 18 vCPU-minutes.", "A calculation may also rest on runs that weren't added for it."]}}